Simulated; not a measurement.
{"material": "amorphous Mg₀.₉La₀.₁O₀.₆₄N₀.₂₇ on Si", "family": "amorphous insulators on silicon, germanium and other cubic channels", "design": {"channel": "Si", "host": "Mg", "guest": "La", "share": 0.1, "nitrogen": 0.3}, "what": "one cell of amorphous Mg₀.₉La₀.₁O₀.₆₄N₀.₂₇", "formula": "La7Mg62N19O44", "method": "Quenched from the melt with the learned potential PET-MAD, which also gave the vibrations, and relaxed with its cell in r²SCAN (our DFT code). The gap with vibrations is from one snapshot, so its difference from the gap at rest is noisy. A gap is at Γ. It passes over one filled level for every 20 anions, and up to as many empty ones that are spread over fewer than ten atoms. The optical permittivity is from r²SCAN in VASP.", "check_against_measurements": {"summary": "This method failed its check, against internal photoemission from one group on 12 channels and photoemission from seven groups on silicon. Between channels, a change in the insulator's conduction edge over the channel's valence edge was 0.68 eV off (root mean square), where 0.5 was allowed and predicting no change gives 0.70. A change of insulator was 0.69 eV off for electrons, against 0.64, and 0.87 for holes, against 0.92. Without silica, both were about twice as far off as predicting no change. Against internal photoemission, the conduction edges of insulators other than silica lay 0.5 eV too low on silicon, on average, and 0.5 eV too high on germanium. Barriers for holes were 0.7 eV too high on average, and Al₂O₃'s and HfO₂'s on silicon 0.9 to 2.3 eV too high. Nine of the alloy channels weren't compared, SiGe among them. The channel's gap, which the barrier for electrons subtracts, is unchecked, as are the density, the permittivity and the bonds.", "properties": {}}, "caveats": ["By our own rule, a cell is partly crystallised if its cations' strongest Bragg peak is over half a perfect crystal's. Glassy ones have 0.15 to 0.4 of it, and some lie between.", "The hybrid's gaps of these glasses can miss those of real films by about 2 eV either way. Silica's is 9.9 eV against a measured 8.9 (Afanas'ev and Stesmans, 2000)."], "quench_ps": 13.8, "partly_crystallised": false, "density_g_cm3": 3.309, "optical_permittivity_zz": 3.809, "gap_ev": {"r2scan": 1.942, "hse06": 2.603, "dielectric_dependent_pbe0": 3.404, "dielectric_dependent_pbe0_with_vibrations": 3.117}, "cations": {"La": {"anions_around": 5.429, "median_bond_angstrom": 2.507}, "Mg": {"anions_around": 4.161, "median_bond_angstrom": 2.037}}, "largest_force_left_ev_angstrom": 0.069, "structure_from_learned_potential": {"lattice_angstrom": [[12.002, 0.0, 0.0], [0.0, 12.002, 0.0], [0.0, 0.0, 12.002]], "sites_fractional": [["Mg", 0.7929, 0.1708, 0.5843], ["Mg", 0.1273, 0.9666, 0.1843], ["Mg", 0.0101, 0.0157, 0.4831], ["Mg", 0.3683, 0.8058, 0.2781], ["N", 0.7517, 0.7344, 0.4133], ["O", 0.7129, 0.8698, 0.8746], ["La", 0.849, 0.0189, 0.2211], ["O", 0.9803, 0.9545, 0.8066], ["N", 0.4264, 0.146, 0.4586], ["O", 0.2457, 0.4407, 0.486], ["Mg", 0.0595, 0.1612, 0.3013], ["Mg", 0.6941, 0.0633, 0.0364], ["Mg", 0.9927, 0.9114, 0.9819], ["O", 0.4226, 0.3893, 0.6225], ["Mg", 0.7747, 0.7987, 0.0239], ["Mg", 0.164, 0.4865, 0.1032], ["Mg", 0.3669, 0.6587, 0.9853], ["Mg", 0.6476, 0.9351, 0.7196], ["O", 0.2771, 0.9455, 0.2754], ["O", 0.4218, 0.0887, 0.1761], ["Mg", 0.9779, 0.1717, 0.0183], ["Mg", 0.2051, 0.7856, 0.9009], ["Mg", 0.1696, 0.899, 0.3881], ["N", 0.6745, 0.7789, 0.6456], ["Mg", 0.1902, 0.2584, 0.1603], ["Mg", 0.8261, 0.9925, 0.8635], ["Mg", 0.3598, 0.7422, 0.7331], ["N", 0.1488, 0.8845, 0.033], ["Mg", 0.3531, 0.5431, 0.2845], ["O", 0.9533, 0.1331, 0.5853], ["Mg", 0.3039, 0.2588, 0.9255], ["Mg", 0.7336, 0.2528, 0.2986], ["N", 0.0051, 0.6026, 0.4337], ["N", 0.9185, 0.6625, 0.6963], ["Mg", 0.0937, 0.4902, 0.5297], ["N", 0.8665, 0.0253, 0.0237], ["O", 0.0863, 0.4264, 0.6778], ["O", 0.8964, 0.1921, 0.2937], ["N", 0.8212, 0.445, 0.2987], ["Mg", 0.517, 0.6797, 0.156], ["O", 0.4573, 0.5344, 0.9176], ["O", 0.9178, 0.7668, 0.9367], ["N", 0.1565, 0.7468, 0.7414], ["O", 0.191, 0.5405, 0.261], ["O", 0.8052, 0.8226, 0.1836], ["Mg", 0.4107, 0.4198, 0.0291], ["Mg", 0.9173, 0.329, 0.2145], ["Mg", 0.5555, 0.8386, 0.9377], ["O", 0.6199, 0.7157, 0.0284], ["Mg", 0.1922, 0.743, 0.1291], ["Mg", 0.1766, 0.6635, 0.3761], ["Mg", 0.7711, 0.7365, 0.7861], ["Mg", 0.4999, 0.1318, 0.9084], ["O", 0.6089, 0.9701, 0.506], ["La", 0.1496, 0.0876, 0.7823], ["La", 0.4993, 0.7874, 0.5157], ["Mg", 0.7116, 0.3145, 0.0373], ["O", 0.6649, 0.1873, 0.9398], ["O", 0.166, 0.9992, 0.5275], ["Mg", 0.2548, 0.1323, 0.5086], ["O", 0.07, 0.3749, 0.2059], ["Mg", 0.4077, 0.4849, 0.766], ["N", 0.4438, 0.623, 0.6472], ["O", 0.1222, 0.7803, 0.2668], ["O", 0.4429, 0.5234, 0.1508], ["La", 0.8375, 0.4757, 0.7431], ["La", 0.6029, 0.3558, 0.5538], ["O", 0.696, 0.5888, 0.8055], ["O", 0.1836, 0.6342, 0.0076], ["N", 0.9972, 0.4968, 0.8856], ["Mg", 0.6203, 0.5696, 0.9465], ["Mg", 0.6796, 0.7674, 0.2718], ["O", 0.2776, 0.3821, 0.8136], ["Mg", 0.1104, 0.3768, 0.844], ["Mg", 0.8029, 0.6749, 0.5668], ["N", 0.9179, 0.8815, 0.5284], ["O", 0.8759, 0.2937, 0.0613], ["O", 0.7318, 0.2887, 0.6858], ["O", 0.3572, 0.6742, 0.384], ["O", 0.9415, 0.5692, 0.121], ["O", 0.6251, 0.3225, 0.1842], ["Mg", 0.0455, 0.2691, 0.5888], ["Mg", 0.6719, 0.1679, 0.7776], ["O", 0.4619, 0.4402, 0.3805], ["Mg", 0.912, 0.9874, 0.6616], ["O", 0.7365, 0.4752, 0.0152], ["Mg", 0.0268, 0.7312, 0.5719], ["Mg", 0.4782, 0.044, 0.5906], ["N", 0.3836, 0.8906, 0.6315], ["Mg", 0.3663, 0.308, 0.4215], ["Mg", 0.7762, 0.5399, 0.1638], ["Mg", 0.8851, 0.4525, 0.4522], ["Mg", 0.0079, 0.6364, 0.987], ["Mg", 0.559, 0.4553, 0.2436], ["O", 0.6402, 0.6022, 0.2421], ["O", 0.0201, 0.3596, 0.4596], ["Mg", 0.0005, 0.527, 0.2687], ["La", 0.9326, 0.7765, 0.3462], ["O", 0.1597, 0.7751, 0.4906], ["Mg", 0.5234, 0.2057, 0.1406], ["Mg", 0.2189, 0.8634, 0.6082], ["Mg", 0.1535, 0.3785, 0.3544], ["Mg", 0.7427, 0.8731, 0.5137], ["O", 0.53, 0.8287, 0.2595], ["N", 0.7378, 0.5091, 0.5528], ["Mg", 0.072, 0.5842, 0.7572], ["Mg", 0.9944, 0.791, 0.7855], ["Mg", 0.2606, 0.3578, 0.6516], ["O", 0.2538, 0.3608, 0.0517], ["Mg", 0.903, 0.4436, 0.0082], ["O", 0.1912, 0.213, 0.6335], ["O", 0.5491, 0.9817, 0.0206], ["O", 0.6965, 0.2132, 0.4559], ["O", 0.0765, 0.2205, 0.8881], ["N", 0.3831, 0.8119, 0.8913], ["Mg", 0.5463, 0.9764, 0.1884], ["O", 0.0378, 0.9934, 0.3249], ["O", 0.0911, 0.1274, 0.1386], ["N", 0.2234, 0.2239, 0.3361], ["La", 0.3342, 0.9663, 0.0399], ["O", 0.3591, 0.7401, 0.1309], ["O", 0.4559, 0.2661, 0.9986], ["Mg", 0.5911, 0.0973, 0.4016], ["Mg", 0.3859, 0.5278, 0.5183], ["Mg", 0.6082, 0.6235, 0.6746], ["O", 0.7751, 0.0502, 0.7163], ["N", 0.6651, 0.0898, 0.2252], ["Mg", 0.4004, 0.9649, 0.7861], ["Mg", 0.718, 0.5702, 0.3856], ["N", 0.3153, 0.0872, 0.8844], ["N", 0.5378, 0.0633, 0.7533], ["Mg", 0.3404, 0.0957, 0.3103]]}, "structure_after_r2scan": {"lattice_angstrom": [[11.913, -0.023, 0.057], [-0.023, 11.877, 0.004], [0.057, 0.004, 12.234]], "sites_fractional": [["Mg", 0.7912, 0.17, 0.5835], ["Mg", 0.1291, 0.9583, 0.1907], ["Mg", 0.0071, 0.0198, 0.4809], ["Mg", 0.3692, 0.805, 0.2777], ["N", 0.7483, 0.7364, 0.4129], ["O", 0.7147, 0.8682, 0.8714], ["La", 0.8486, 0.0166, 0.2172], ["O", 0.9819, 0.9545, 0.8044], ["N", 0.427, 0.1458, 0.4591], ["O", 0.2447, 0.4421, 0.4843], ["Mg", 0.0591, 0.161, 0.2965], ["Mg", 0.6967, 0.0658, 0.0359], ["Mg", 0.9947, 0.91, 0.9836], ["O", 0.4216, 0.3897, 0.6219], ["Mg", 0.776, 0.7968, 0.0205], ["Mg", 0.1597, 0.4844, 0.1075], ["Mg", 0.3677, 0.6585, 0.9868], ["Mg", 0.6476, 0.9369, 0.7199], ["O", 0.2793, 0.9445, 0.283], ["O", 0.4187, 0.0905, 0.1767], ["Mg", 0.9832, 0.1707, 0.0201], ["Mg", 0.2062, 0.7843, 0.9062], ["Mg", 0.1693, 0.8985, 0.393], ["N", 0.6712, 0.7793, 0.6447], ["Mg", 0.1967, 0.2565, 0.1651], ["Mg", 0.8284, 0.9932, 0.863], ["Mg", 0.3538, 0.7434, 0.7365], ["N", 0.1486, 0.8795, 0.0393], ["Mg", 0.3527, 0.5432, 0.285], ["O", 0.9518, 0.1345, 0.5844], ["Mg", 0.2994, 0.2586, 0.9277], ["Mg", 0.7326, 0.2489, 0.2963], ["N", 0.0033, 0.6048, 0.4324], ["N", 0.9169, 0.6662, 0.6932], ["Mg", 0.0916, 0.4927, 0.5288], ["N", 0.8678, 0.0239, 0.022], ["O", 0.0872, 0.4279, 0.6752], ["O", 0.8955, 0.1919, 0.2894], ["N", 0.825, 0.4505, 0.2957], ["Mg", 0.5187, 0.6801, 0.1535], ["O", 0.4568, 0.5323, 0.9179], ["O", 0.9223, 0.7649, 0.9373], ["N", 0.1598, 0.7474, 0.7482], ["O", 0.1896, 0.544, 0.2599], ["O", 0.8052, 0.8162, 0.1791], ["Mg", 0.4097, 0.4197, 0.0308], ["Mg", 0.9171, 0.3306, 0.2112], ["Mg", 0.5559, 0.8398, 0.9373], ["O", 0.6192, 0.7149, 0.025], ["Mg", 0.1917, 0.736, 0.133], ["Mg", 0.1765, 0.6637, 0.378], ["Mg", 0.7688, 0.7358, 0.7803], ["Mg", 0.5009, 0.1334, 0.9087], ["O", 0.6089, 0.9727, 0.5098], ["La", 0.1519, 0.0891, 0.7816], ["La", 0.4955, 0.7901, 0.5212], ["Mg", 0.7134, 0.3158, 0.0384], ["O", 0.6687, 0.1903, 0.9389], ["O", 0.1622, 0.9984, 0.5276], ["Mg", 0.254, 0.1304, 0.5076], ["O", 0.073, 0.3686, 0.2132], ["Mg", 0.4063, 0.4847, 0.7675], ["N", 0.4381, 0.6244, 0.6491], ["O", 0.1237, 0.7821, 0.2696], ["O", 0.4426, 0.5212, 0.152], ["La", 0.8371, 0.474, 0.7403], ["La", 0.6025, 0.3557, 0.5523], ["O", 0.6925, 0.5861, 0.803], ["O", 0.1869, 0.6302, 0.0088], ["N", 0.994, 0.4989, 0.8784], ["Mg", 0.6209, 0.5688, 0.9448], ["Mg", 0.6789, 0.7681, 0.2716], ["O", 0.2763, 0.3803, 0.8128], ["Mg", 0.1091, 0.3786, 0.8416], ["Mg", 0.7978, 0.6736, 0.5646], ["N", 0.9165, 0.883, 0.5275], ["O", 0.8789, 0.2939, 0.0607], ["O", 0.7338, 0.2905, 0.6845], ["O", 0.3574, 0.6746, 0.384], ["O", 0.9543, 0.561, 0.1173], ["O", 0.6274, 0.3226, 0.1824], ["Mg", 0.0458, 0.2695, 0.5883], ["Mg", 0.6749, 0.1703, 0.7789], ["O", 0.4631, 0.4405, 0.3802], ["Mg", 0.9144, 0.9868, 0.661], ["O", 0.7387, 0.4779, 0.0154], ["Mg", 0.0195, 0.7346, 0.567], ["Mg", 0.4776, 0.0486, 0.5948], ["N", 0.3802, 0.8958, 0.6363], ["Mg", 0.3654, 0.3083, 0.4229], ["Mg", 0.7795, 0.5427, 0.1617], ["Mg", 0.8818, 0.4504, 0.4492], ["Mg", 0.0139, 0.6344, 0.9836], ["Mg", 0.5594, 0.4548, 0.243], ["O", 0.6412, 0.6031, 0.2395], ["O", 0.0178, 0.3604, 0.4628], ["Mg", 0.0013, 0.5269, 0.2704], ["La", 0.9311, 0.7773, 0.3462], ["O", 0.161, 0.7727, 0.4947], ["Mg", 0.523, 0.2062, 0.1389], ["Mg", 0.2159, 0.8633, 0.6109], ["Mg", 0.1512, 0.3753, 0.3585], ["Mg", 0.742, 0.8743, 0.5143], ["O", 0.5305, 0.83, 0.255], ["N", 0.7359, 0.5082, 0.5481], ["Mg", 0.0724, 0.5861, 0.7529], ["Mg", 0.9961, 0.7897, 0.7873], ["Mg", 0.2601, 0.3586, 0.6524], ["O", 0.2523, 0.3602, 0.0539], ["Mg", 0.9042, 0.4434, 0.0031], ["O", 0.1919, 0.2128, 0.6315], ["O", 0.5502, 0.9842, 0.0201], ["O", 0.698, 0.2129, 0.4538], ["O", 0.0782, 0.2213, 0.8889], ["N", 0.3845, 0.812, 0.8929], ["Mg", 0.5444, 0.9774, 0.1853], ["O", 0.0361, 0.9933, 0.3259], ["O", 0.0976, 0.1238, 0.1392], ["N", 0.2236, 0.2216, 0.3398], ["La", 0.3312, 0.9694, 0.04], ["O", 0.3596, 0.7394, 0.1318], ["O", 0.4549, 0.2648, 0.0001], ["Mg", 0.5896, 0.096, 0.4034], ["Mg", 0.3851, 0.5296, 0.518], ["Mg", 0.6026, 0.6245, 0.6768], ["O", 0.7773, 0.0508, 0.7178], ["N", 0.6656, 0.0898, 0.2221], ["Mg", 0.401, 0.9659, 0.7889], ["Mg", 0.717, 0.5708, 0.3822], ["N", 0.3143, 0.0865, 0.8855], ["N", 0.5381, 0.0672, 0.7548], ["Mg", 0.3419, 0.0954, 0.3128]]}, "run_times": ["r²SCAN and HSE06 on the channel's crystal in our DFT code (8 atoms): 26 s on 16 vCPUs (Intel Xeon).", "melt, quench and vibrations of the glass with PET-MAD, 6 runs (132 atoms): 1,288 to 1,425 s each on 4 vCPUs (Intel Xeon).", "r²SCAN relaxation of the glass in our DFT code, 6 runs (132 atoms): 103 to 543 s each on 16 vCPUs (AMD EPYC).", "levels of the glass in our DFT code, once with HSE06 and twice with dielectric-dependent PBE0, 6 runs (132 atoms): 415 to 891 s each on 16 vCPUs (AMD EPYC, Intel Xeon).", "melt and quench of the insulator on the channel with PET-MAD, 10 runs (253 atoms): 790 to 1,354 s each on 16 vCPUs (AMD EPYC, Intel Xeon).", "r²SCAN relaxation of the stack in our DFT code, 10 runs (253 atoms): 148 to 351 s each on 16 vCPUs (AMD EPYC)."]}